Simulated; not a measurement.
{"formula": "In3UI2Br6", "space_group": "C2/m", "property": "band gap", "method": {"name": "HSE06, without phonons or spin–orbit coupling", "program": "dft", "known_error": "We have no test on such magnets, and in our tests on four magnetic dioxides of actinides HSE06 missed the measured gap by 0.3 eV on average."}, "notes": ["Whether the gap is direct is judged in the zone of the magnetic cell, which is twice as large as the crystal's primitive cell and folds its bands.", "Spin–orbit coupling, which is left out, splits the 5f bands of uranium, and may change this gap markedly.", "HSE06 with spin–orbit coupling isn't set up here for magnets.", "The remaining notes are on the crystal's structure and ground state.", "The ground state's moments on uranium are the spins alone, without the orbital moments that spin–orbit coupling brings. The real moments on uranium, and their order, may be quite different, or they may vanish.", "The ground state's two gaps alone don't show whether spin–orbit coupling has inverted the bands.", "r²SCAN+U can choose the wrong magnetic order, or give one to a crystal that really has none."], "caution": "The crystal's structure or ground state is in some doubt; see the notes after the results.", "structure": {"cell": {"a": 16.552, "b": 8.344, "c": 6.602, "beta": 93.69}, "sites": [["In", "2a", 0, 0, 0], ["In", "4f", 0.25, 0.25, 0.5], ["U", "2d", 0, 0.5, 0.5], ["I", "4i", 0.1456, 0, 0.8039], ["Br", "4i", 0.3511, 0, 0.2523], ["Br", "8j", 0.0706, 0.2491, 0.2521]], "relaxed_in": "r²SCAN+U (U = 1 eV on uranium)", "starting_structure": "a calculated one from the Alexandria database"}, "values": {"band_gap_eV": 0.53, "gap_type": "indirect", "least_direct_gap_eV": 0.57, "band_gap_with_spin_orbit_eV": null, "sizes_of_the_largest_moments_within_atomic_spheres_μB": {"U": 2.73}}, "ground_state": {"method": "r²SCAN+U", "program": "dft", "energy_above_hull_meV_per_atom": 87, "band_gap_eV": 0.21, "band_gap_with_spin_orbit_eV": 0.09, "magnetic_order": "antiferromagnetic", "kind_of_order_is_decided_in_this_method": false}, "notes_on_the_results": {"notes": ["The remaining notes are on the crystal's structure and ground state.", "The magnetic order is undecided, since the lowest states are too close to rank with confidence.", "The gap depends on the order: in r²SCAN+U and on the same k-points, another state, with a net moment of 3.0 μB per formula unit, has a gap that is 0.08 eV narrower."]}, "run_times": {"this_property": ["HSE06 single point with band energies, 3 runs (24 atoms, 8 k-points, spin-polarised): from 20 min (bands at 6 k-points) to 31 min (bands at 7 k-points) on 32 vCPUs (Intel Xeon), summing to 73 min.", "PBEsol+U single point, 2 runs (24 atoms, 4 k-points, spin-polarised): 28 s to 3.9 min each on 4 vCPUs (Intel Xeon).", "PBEsol+U search for the lowest filling of the orbitals (24 atoms, 4 k-points, spin-polarised, light settings): 5.3 min on 4 vCPUs (Intel Xeon).", "Together these used 40 vCPU-hours."]}}